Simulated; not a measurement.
{"formula": "TlAmSe2", "space_group": "R-3m", "property": "relaxed structure and formation energy", "method": {"name": "r²SCAN+rVV10", "program": "dft", "known_error": "On compounds of Pa to Cm in our tests, with or without rVV10, it missed over 50 measured formation enthalpies by 0.07 to 0.08 eV per atom and 147 volumes by 2.2% on average."}, "notes": ["DFT took every step of the relaxation. No distortion of lower symmetry was looked for, except any that an order of spins or orbitals brings, so the crystal may be unstable against one.", "The values with spin–orbit coupling rest on a further run, with no atom moved and the spins started along c. All the others leave it out. With Pa to Cm we haven't tested the coupling's effect on the formation energy against measurement, and it can differ much between functionals and between programs.", "The hull is built from a list of measured and predicted phases of these elements, in the same method. Most of those were relaxed by a learned potential and then loosely by DFT, which in a few left the potential's cell as it was.", "In our tests the cohesive energies of Th to Cm missed by up to 1 eV per atom.", "Without spin–orbit coupling, which lowers free atoms of Tl, Pb, Bi and Po, the cohesive energy is too high.", "The density takes Am's mass number as 243.", "The states at the Fermi level are averaged over about 0.1 eV.", "Our list of phases has no other structure of this formula, so none was compared.", "Nearly all the compounds of Am from which the hull is built are copies of like elements' compounds, so a missing competing phase is likelier than usual.", "A partly filled 5f shell has several states in r²SCAN, and a calculation can end in one that is up to 0.1 eV per atom above the lowest, with another gap and another ranking of the magnetic orders. In our tests against measurement, r²SCAN bound trivalent americium too weakly, by about 0.8 eV for each Am atom, and tetravalent by 0.4. So it can make americium divalent where it really isn't.", "The moments on americium are the spins alone, without the orbital moment. In trivalent americium, the usual kind, the orbital moment cancels the spin, so americium may really have no moment.", "Americium has no stable isotope, so this crystal is radioactive.", "r²SCAN puts the filled 5f levels of americium too high and the empty ones too low, which can close a gap.", "r²SCAN+rVV10 can give a metal moments that are too large, or that the real one lacks, and can choose the wrong order."], "values": {"formation_energy_eV_per_atom": -1.347, "energy_above_hull_meV_per_atom": 0, "cohesive_energy_eV_per_atom": 3.94, "band_gap_eV": 0.0, "states_at_fermi_level_per_eV_per_atom": 0.51, "unenhanced_sommerfeld_coefficient_mJ_per_K2_per_mol_of_atoms": 1.2, "density_g_per_cm3": 8.5, "volume_Å3_per_atom": 29.57, "magnetic_order": "antiferromagnetic", "kind_of_order_is_decided_in_this_method": true, "net_moment_μB_per_formula_unit": 0.0, "formation_energy_with_spin_orbit_eV_per_atom": -1.34, "band_gap_with_spin_orbit_eV": 0.0, "states_at_fermi_level_with_spin_orbit_per_eV_per_atom": 0.56, "dimensions_of_bonding": 3, "is_polar": false, "nearest_neighbours_Å": {"Am–Se": 2.92, "Tl–Se": 3.3}, "neighbours": {"Tl": "6 Se at 3.30 Å [TlSe₆ octahedron, angles 81 to 99°]", "Am": "6 Se at 2.92 Å [AmSe₆ octahedron, angles 86 to 94°]", "Se": "3 Am at 2.92 Å and 3 Tl at 3.30 Å"}, "lowest_mixture_of_other_formulas": [{"formula": "Am3Se4", "space_group": "I-43d", "share_of_atoms": 0.583, "formation_energy_eV_per_atom": -2.002, "structure_is_by_analogy": true}, {"formula": "Tl5Se3", "space_group": "P4/n", "share_of_atoms": 0.333, "formation_energy_eV_per_atom": -0.415, "structure_is_from": "the Materials Project"}, {"formula": "TlSe", "space_group": "I4/mcm", "share_of_atoms": 0.083, "formation_energy_eV_per_atom": -0.371, "structure_is_from": "the Materials Project"}], "energy_above_that_mixture_meV_per_atom": -10}, "structure": {"cell": {"a": 4.266, "c": 22.515}, "sites": [["Tl", "3a", 0, 0, 0], ["Am", "3b", 0, 0, 0.5], ["Se", "6c", 0, 0, 0.2361]], "relaxed_in": "r²SCAN+rVV10", "before_relaxation": {"source": "a guess, made by putting other elements into another crystal's structure, with its cell estimated from like compounds, by learned potentials and a fit to DFT's volumes", "space_group": "R-3m", "cell": {"a": 4.272, "c": 23.079}, "sites": [["Tl", "3a", 0, 0, 0], ["Am", "3b", 0, 0, 0.5], ["Se", "6c", 0, 0, 0.2355]]}}, "notes_on_the_results": {"notes": ["Through its 6 Se, Tl shares edges with 6 Tl and 6 Am, and corners with 6 Am. Through its 6 Se, Am shares edges with 6 Tl and 6 Am, and corners with 6 Tl.", "The formation energy is relative to hcp Tl, double hcp Am (antiferromagnetic in r²SCAN+rVV10, unlike the real metal) and trigonal Se.", "The relaxed crystal is itself among the listed phases, one built by analogy with a form of TlPuSe₂."]}, "run_times": {"relaxation_and_ground_state": ["r²SCAN+rVV10 single point, 9 runs (spin-polarised): from 17 s (4 atoms, 200 k-points, light settings) to 76 s (4 atoms, 1,024 k-points, light settings) on 4 vCPUs (Intel Xeon), summing to 5.4 min.", "r²SCAN+rVV10 single point, 7 runs (spin-polarised, light settings): from 8 s (8 atoms, 100 k-points) to 5.2 min (16 atoms, 256 k-points) on 16 vCPUs, summing to 7.9 min.", "r²SCAN+rVV10 relaxation, 3 runs (spin-polarised): from 32 s (4 atoms, 2,048 k-points, 3 steps) to 4.2 min (8 atoms, 1,024 k-points, 4 steps) on 16 vCPUs, summing to 5.6 min.", "r²SCAN+rVV10 single point with band energies (8 atoms, 1,024 k-points, bands at 111 k-points, spin-polarised): 1.9 min on 16 vCPUs (Intel Xeon).", "r²SCAN+rVV10 single point with density of states (8 atoms, 100 k-points, 800-point k-mesh for the density of states, spin-polarised): 41 s on 16 vCPUs (Intel Xeon).", "r²SCAN+rVV10+SOC single point with density of states (8 atoms, 100 k-points, 800-point k-mesh for the density of states): 4.4 min on 16 vCPUs (Intel Xeon).", "Together these used 5.8 vCPU-hours."]}}